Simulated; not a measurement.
{"formula": "RhSbSe", "space_group": "P2_13", "property": "point defect", "of": {"defect": "Cl on Se's site"}, "method": {"name": "r²SCAN supercell at one k-point, searched from several starting structures in PBEsol, corrected for its size, and set against HSE06's band edges", "program": "VASP 6.6.1, with our DFT code for the band edges and the permittivity, and pydefect 0.10.1 for the correction", "known_error": "Twenty donors' levels were 0.15 eV from measured ones on average, but the seven deeper than 0.1 eV were 0.4 off and the worst 1.4; formation energies were 0.5 eV off for Schottky and Frenkel pairs, nearly all in halides, and a like calculation of neutral oxygen vacancies was 0.8 eV off."}, "notes": ["Charges from +1 to −1 were calculated, in a supercell of 48 atoms whose images lie 10.8 Å apart. There, at one mean-value k-point, away from Γ, VASP relaxed ten defect structures with PBEsol, and then, with r²SCAN, the best at each charge that the defect held. A relaxation stops, often at its first step in the second functional, once it is predicted to gain under 4 meV more in the first or 8 meV in the second, and that gain is counted. One that runs out of steps may have up to 50 meV left. The size correction (after Kumagai and Oba) uses a static permittivity of 25.", "Cl₂ is taken as no richer than at 1000 K and 1 bar, and all else is at 0 K.", "Only the nearest neighbours are listed, so longer bonds may be left out."], "caution": "Some of these results are doubtful; see the notes after them.", "values": {"host_band_gap_eV": 1.19, "stable_charges": [1, 0], "further_charges_may_be_stable": true, "transition_levels": [{"charges": "+1/0", "above_valence_band_eV": 1.14, "below_conduction_band_eV": 0.05, "kind": "shallow donor"}], "formation_energy_with_fermi_level_at_valence_band_top_eV": {"+1": 0.07, "0": 1.21}, "formation_energy_with_fermi_level_in_mid_gap_eV": 0.67, "growth_for_these_energies": {"favours_the_defect": "most", "chemical_potentials_from_elements_at_0_K_eV": {"Cl": -1.2, "Se": -0.86}, "in_equilibrium_with": ["Cl₂ gas at 1000 K and 1 bar", "solid RhSb from the Materials Project"]}}, "structure": {"cell": {"a": 6.224}, "sites": [["Rh", "4a", 0.2539, 0.2539, 0.2539], ["Sb", "4a", 0.6271, 0.6271, 0.6271], ["Se", "4a", 0.8713, 0.8713, 0.8713]], "relaxed_in": "r²SCAN", "starting_structure": "a calculated one from the Materials Project"}, "ground_state": {"method": "r²SCAN", "program": "our DFT code", "energy_above_hull_meV_per_atom": 0, "magnetic_order": "none"}, "notes_on_the_results": {"notes": ["Aligned by the mean electrostatic potential, HSE06's valence-band top lies 0.24 eV below r²SCAN's, and its conduction-band bottom 0.07 eV above r²SCAN's, whose gap is 0.89 eV with the supercell's settings. These values leave out spin–orbit coupling, which narrows the ground state's gap by 0.05 eV. Unless it is said below, a deep level stays put while those edges move, so its depth changes by that edge's shift.", "The level (+1/0) is shallow: no deeper state of its electron was found by a search that began in PBEsol, and a hydrogen-like model with a calculated band mass of 2.3 free-electron masses binds it by roughly 0.051 eV.", "At a charge of +1, it has 3 Rh at 2.59 to 2.63 Å and 1 Sb at 2.70 Å, where Se had 3 Rh at 2.57 Å and 1 Sb at 2.63 Å.", "This method can miss carriers that trap themselves on low-spin Co in its oxides, so it may miss one on Rh here, and a shallow level may in truth be deep. At a charge of −1 the extra electrons spread widely from each of the search's usual starting structures that settled in PBEsol, whose conduction band lies too low. So four distorted starting structures were relaxed again at a k-point where that band lies 0.12 eV higher. None gave a settled structure with those electrons localised in the gap. A DX centre isn't ruled out.", "The remaining notes are on the crystal's structure and ground state.", "Without spin–orbit coupling, a narrow gap in r²SCAN of a compound of Sb, Te, Hg or Tl can be too wide as well as too narrow."]}, "run_times": {"this_property": ["Our DFT code, HSE06 single point with band energies (12 atoms, 54 k-points, bands at 5 k-points): 1.7 min on 16 vCPUs (AMD EPYC).", "Our DFT code, HSE06 single point (12 atoms, 54 k-points): 33 s on 16 vCPUs (AMD EPYC).", "Our DFT code, r²SCAN single point with band energies (12 atoms, 5×5×5 k-mesh, bands at 4 k-points): 10 s on 4 vCPUs (AMD EPYC).", "Our DFT code, r²SCAN DFPT Γ-point phonons, permittivity and Born charges with their ground state (12 atoms, 5×5×5 k-mesh, further k-points of its own for the field's response): 73 s on 16 vCPUs (AMD EPYC).", "pydefect, finite-size charge corrections, 9 runs: 2 s each on 4 vCPUs, summing to 18 s.", "Its runs, timed or not, include those on the perfect crystal, and any on an element, but not those behind its hull of competing phases."]}}